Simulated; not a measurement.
{"formula": "LaBi3Se6", "space_group": "P2_1/m", "property": "point defect", "of": {"defect": "Pb on Bi's site", "site": ["Bi", "2e", 0.3385, 0.25, 0.4434]}, "method": {"name": "r²SCAN+rVV10 supercell at one k-point, searched from several starting structures in PBEsol, corrected for its size, and set against HSE06's band edges", "program": "VASP 6.6.1, with our DFT code for the band edges and the permittivity, and pydefect 0.10.1 for the correction", "known_error": "Twenty-four acceptors' levels were 0.26 eV from measured ones on average, and mostly too deep; formation energies were 0.5 eV off for Schottky and Frenkel pairs, nearly all in halides, and a like calculation of neutral oxygen vacancies was 0.8 eV off."}, "notes": ["Spin–orbit coupling is left out, and could move a level in the 6p shell of Pb by half an eV or more, though hardly one in its 6s shell.", "Only the nearest neighbours are listed, so longer bonds may be left out.", "The remaining notes are on the crystal's structure and ground state.", "Without spin–orbit coupling, the gap in r²SCAN+rVV10 of a compound of Pb, Bi or Po can be far wider than the real one, as it is in PbTe and Bi₂Te₃.", "With spin–orbit coupling a gap in r²SCAN+rVV10 is usually too narrow, so it needn't be nearer the real one than the gap without."], "caution": "Some of these results are doubtful; see the notes after them.", "structure": {"cell": {"a": 12.213, "b": 4.164, "c": 12.117, "beta": 108.36}, "sites": [["La", "2e", 0.1918, 0.25, 0.0419], ["Bi", "2e", 0.3385, 0.25, 0.4434], ["Bi", "2e", 0.5978, 0.25, 0.1505], ["Bi", "2e", 0.9711, 0.25, 0.6905], ["Se", "2e", 0.1193, 0.25, 0.4758], ["Se", "2e", 0.2439, 0.25, 0.8015], ["Se", "2e", 0.5723, 0.25, 0.3958], ["Se", "2e", 0.6065, 0.25, 0.9229], ["Se", "2e", 0.7701, 0.25, 0.7508], ["Se", "2e", 0.9669, 0.25, 0.1111]], "relaxed_in": "r²SCAN+rVV10", "starting_structure": "a calculated one from the Alexandria database"}, "values": {"host_band_gap_eV": 1.57, "stable_charges": [0, -1], "further_charges_may_be_stable": true, "transition_levels": [{"charges": "0/-1", "above_valence_band_eV": null, "below_conduction_band_eV": null}], "formation_energy_with_fermi_level_at_valence_band_top_eV": {"+1": 1.75, "0": null, "-1": 1.0}, "formation_energy_with_fermi_level_in_mid_gap_eV": 0.22, "growth_for_these_energies": {"favours_the_defect": "most", "chemical_potentials_from_elements_at_0_K_eV": {"Pb": -0.82, "Bi": -0.32}, "in_equilibrium_with": ["solid Bi₂Se₃ from the Materials Project", "solid La₂Se₃ (structure by analogy)", "solid La₁₀Se₁₉ from the Materials Project", "solid PbSe from the Materials Project"]}}, "ground_state": {"method": "r²SCAN+rVV10", "program": "our DFT code", "energy_above_hull_meV_per_atom": 3, "magnetic_order": "none"}, "notes_on_the_results": {"notes": ["Charges from +1 to −1 were calculated, in a supercell of 60 atoms whose images lie 12.1 Å apart. There, at one mean-value k-point, away from Γ, VASP relaxed twelve defect structures with PBEsol, and then, with r²SCAN+rVV10, the best at each charge that the defect held. A relaxation stops, often at its first step in the second functional, once it is predicted to gain under 4 meV more in the first or 8 meV in the second, and that gain is counted. One that runs out of steps may have up to 50 meV left. The size correction (after Kumagai and Oba) uses a static permittivity of 24 to 43 by axis. Of three sites it is on the one that is lowest at a charge of −1, by 0.04 and 0.06 eV in PBEsol. Its other charges were started only there, and on another site its levels may differ.", "Aligned by the mean electrostatic potential, HSE06's valence-band top lies 0.18 eV below r²SCAN+rVV10's, and its conduction-band bottom 0.10 eV above r²SCAN+rVV10's, whose gap is 1.29 eV with the supercell's settings. These values leave out spin–orbit coupling, which narrows the ground state's gap by 0.72 eV. Unless it is said below, a deep level stays put while those edges move, so its depth changes by that edge's shift.", "The level (0/−1) isn't settled: at a charge of 0, the search for a trapped hole found only one that has at most a quarter of its orbital on any one atom, and whose depth this method can't give. It isn't known whether the defect can turn positive.", "At a charge of −1, it has 6 Se at 2.94 to 3.16 Å, where Bi had 6 Se at 2.83 to 3.11 Å.", "At a charge of +1 it or the atoms near it can rearrange, but the best such structure that was found misses being stable by 0.76 eV where it comes nearest: it has 6 Se at 2.95 to 3.16 Å, where Bi had 6 Se at 2.83 to 3.11 Å, and lies 0.5 Å off the site, and 2 Se atoms have moved 1.0 Å off their sites, and two Se have formed a bond of 2.39 Å.", "These energies put the crystal 3 meV per atom above its competing phases of other formulas, which is within the functional's error, so it is taken as level with them, which narrows the chemical potentials' range or fixes them.", "These further numbers aren't settled. At a charge of 0 the search for a trapped hole found one that is bound by 0.06 eV, but only 18% of it lies on its leading atom. The distortion that traps the hole costs 0.21 eV, so that its light would peak at 1.30 eV.", "These numbers aren't settled, and are only for information. With the Fermi level at the valence-band top, the formation energy came out at 0.99 eV or less at a charge of 0. A bound isn't a run's energy, but that of the next charge with a weakly bound carrier added.", "With the Fermi level less than 0.57 eV below the conduction-band bottom its energy is below zero, so it would form until it had pushed the Fermi level back.", "The remaining notes are on the crystal's structure and ground state.", "The ground state's band edges weren't searched for again with spin–orbit coupling, so its gap with that may be too wide."]}, "run_times": {"this_property": ["Our DFT code, r²SCAN single point (20 atoms, 18 k-points): 16 s on 4 vCPUs (AMD EPYC).", "Our DFT code, r²SCAN single point (20 atoms, 81 k-points): 19 s on 16 vCPUs (Intel Xeon).", "Our DFT code, r²SCAN single point with band energies, 2 runs (20 atoms, 18 k-points): 16 s (bands at 34 k-points) and 33 s (bands at 67 k-points) on 16 vCPUs (AMD EPYC).", "Our DFT code, r²SCAN single point with band energies, 2 runs (20 atoms): 26 s (18 k-points, bands at 11 k-points) and 33 s (36 k-points, bands at 4 k-points) on 4 vCPUs (AMD EPYC).", "Our DFT code, HSE06 single point with band energies (20 atoms, 36 k-points, bands at 4 k-points): 94 min on 32 vCPUs (AMD EPYC).", "Our DFT code, r²SCAN DFPT Γ-point phonons, permittivity and Born charges with their ground state (20 atoms, 48 k-points, further k-points of its own for the field's response): 6.4 min on 16 vCPUs (AMD EPYC).", "pydefect, finite-size charge corrections, 14 runs: 2 to 3 s each on 4 vCPUs (AMD EPYC), summing to 29 s.", "Its runs, timed or not, include those on the perfect crystal, and any on an element, but not those behind its hull of competing phases."]}}